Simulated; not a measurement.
{"material": "amorphous SiO₂/largely crystalline HfO₂ with an oxide layer of 75% Mg and 25% La", "family": "dipole layers between amorphous silica and largely crystalline hafnia", "design": {"dopant": "La", "codopant": "Mg", "share": 75}, "added_cations_1e14_per_cm2": {"La": 1.81, "Mg": 5.44}, "method": "Learned potentials made this structure. NEP89 quenched the two films, and PET-MAD relaxed them, and then, with every mass set to 25 u, melted the middle of the stack at 5000 K, held it at 3200 K for 4.5 ps, cooled it to 1400 K in 9 ps and then to 100 K, and relaxed it. r²SCAN at 500 eV (PAW, Γ point, dipole correction) then relaxed it for up to 12 steps, towards 0.12 eV/Å. Atoms tagged 0 stayed where the potentials put them, and those tagged 2 moved as one body. The undoped stacks' and crystalline oxides' values were calculated beforehand in the DFT code, with the same PAW files. A threshold shift is the vacuum step of a blank, which is the same stack with a layer of HfO₂, less this stack's.", "check_against_measurements": "This method missed its check: for six elements, differences between mean shifts were 0.32 V off, where 0.25 was allowed and predicting no change gives 0.44. That supports a large change's direction, and not its size. The other quantities are unchecked.", "limits": "There is no silicon channel, gate metal or fixed charge, and the layer was put at the interface by hand. The potentials have no explicit long-range electrostatics. PET-MAD's energies favour large dipoles more than r²SCAN's do, so it probably exaggerates differences between layers. The slab's free faces can set its gap. The melt's height is fixed by an assumed volume for each oxide, which the added thickness mostly repeats.", "note": "This is one small glass. Its step scatters from glass to glass by 0.6 to 1.2 V, depending on the layer, so only the mean of many is a prediction. A state's shares are as the DFT code divides it among the atoms, and another division would give other shares.", "zero_of_the_shifts": "The blank only adds HfO₂ to HfO₂, which should shift nothing, yet its vacuum step lies 0.26 ± 0.05 V from that of the stack with no layer, for an unknown cause. So the zero of these shifts is unsure by about that much, and those from the blank were mostly more negative than the measured ones.", "threshold_shift_of_all_cells_V": {"mean": -0.414, "standard_error": 0.083, "cells": 127, "mean_from_the_stack_with_no_layer": -0.152}, "r2SCAN": {"vacuum_step_hafnia_less_silica_eV": -1.794, "slab_gap_eV": 4.42, "highest_filled_state_shares": {"Si": 0.03, "O": 0.92, "Hf": 0.0, "Mg": 0.0, "La": 0.04}, "lowest_empty_state_shares": {"Si": 0.0, "O": 0.4, "Hf": 0.6, "Mg": 0.0, "La": 0.0}, "threshold_shift_V": -0.289, "largest_force_left_eV_per_angstrom": 0.111, "dopants": {"La": {"effective_coordination_number": 5.53, "oxygen_bond_angstrom": 2.46, "share_of_its_oxygens_on_Si": 0.67, "share_of_its_oxygens_on_Hf": 0.42}, "Mg": {"effective_coordination_number": 4.11, "oxygen_bond_angstrom": 2.013, "share_of_its_oxygens_on_Si": 0.64, "share_of_its_oxygens_on_Hf": 0.5}}, "Si_O_Si_bridges": 37, "oxygens_on_one_Si": 22, "O_O_bonds": 0}, "structure_from_the_learned_potentials": {"cell_angstrom": [10.5, 10.5, 28.0], "elements": "Si Si Si O O Si O Si O O O O O Si O Si O Si O O O Si O O Si O O O O O Si Si Si O Si Si O Si O O O O Si O Si O O O O O Si Si O O O Si Si O O O Si O O Si O O O O O O O O Hf O O O Hf O O O O O O O O O O O Hf Hf O O O O Hf O Hf Hf Hf Hf Hf O O O O Hf O Hf O Hf Hf O O O O Hf O O Hf O Hf Hf Hf O O Hf Hf O Hf Hf O O O O Hf O O O O O O O O O Mg La O Mg O Mg La Mg Mg O Mg O O O O O O", "tags": "10000010011110101010001000001111110011000001101000111111111011110110100012221221221222211111122111212121121212221121112221122111221221211122122111111111111111111", "positions_angstrom": [[4.545, 10.013, 11.963], [4.351, 6.326, 8.63], [2.448, 8.462, 7.782], [2.838, 4.144, 5.942], [7.627, 9.33, 5.084], [5.653, 1.527, 7.531], [5.084, 0.838, 8.838], [7.677, 0.293, 5.778], [6.146, 0.677, 6.212], [1.624, 4.502, 14.64], [9.742, 8.49, 9.947], [3.723, 6.079, 10.117], [7.333, 10.481, 13.73], [7.079, 5.138, 5.884], [2.233, 4.45, 12.047], [1.261, 4.443, 6.191], [2.776, 6.589, 16.907], [0.442, 7.311, 6.132], [4.097, 9.581, 10.474], [1.574, 8.473, 6.398], [0.241, 3.421, 5.39], [9.214, 2.897, 5.707], [9.861, 6.339, 14.53], [8.537, 1.519, 5.048], [8.112, 7.9, 5.714], [5.745, 7.101, 8.472], [7.882, 7.853, 7.335], [10.353, 6.924, 7.583], [10.476, 5.971, 10.032], [7.463, 1.301, 16.012], [9.532, 9.199, 11.404], [9.258, 2.384, 10.716], [8.985, 5.424, 10.552], [1.524, 8.178, 9.102], [7.291, 6.694, 8.324], [4.309, 4.074, 6.62], [8.438, 1.757, 12.072], [10.056, 9.63, 15.822], [3.362, 9.729, 8.13], [4.557, 2.524, 6.932], [8.149, 4.062, 5.322], [8.451, 0.153, 7.196], [8.473, 1.536, 8.065], [4.883, 8.738, 12.875], [3.712, 0.194, 9.366], [7.405, 5.312, 7.476], [8.019, 9.786, 11.293], [3.285, 7.091, 7.696], [7.002, 2.208, 8.134], [9.685, 7.836, 5.28], [7.332, 0.426, 12.206], [8.903, 6.743, 13.268], [7.95, 6.393, 9.758], [4.415, 4.871, 15.518], [8.7, 3.857, 10.273], [2.175, 3.544, 13.427], [6.869, 2.806, 15.926], [8.97, 1.288, 9.562], [1.319, 2.172, 13.286], [4.376, 4.826, 8.055], [4.907, 4.225, 14.144], [5.783, 0.608, 11.778], [8.81, 5.578, 12.141], [0.119, 7.387, 9.138], [0.984, 4.418, 7.811], [2.67, 1.316, 9.871], [3.202, 0.173, 12.607], [9.368, 2.627, 7.304], [0.693, 8.632, 15.284], [7.318, 6.586, 5.15], [1.026, 5.926, 5.554], [5.529, 4.662, 5.694], [1.494, 9.855, 18.809], [4.026, 6.46, 21.13], [6.513, 1.213, 22.889], [4.026, 9.959, 21.132], [6.758, 2.917, 18.906], [6.555, 6.46, 20.932], [1.308, 6.456, 20.953], [5.354, 4.606, 19.194], [6.512, 4.711, 22.886], [3.713, 1.206, 22.95], [5.339, 1.366, 19.242], [8.952, 8.207, 22.952], [1.267, 4.706, 22.909], [6.513, 8.216, 22.882], [9.282, 2.953, 21.138], [0.127, 3.077, 17.355], [4.385, 8.237, 17.568], [1.371, 6.376, 15.183], [8.121, 6.458, 17.504], [0.119, 4.784, 19.338], [7.962, 1.305, 18.649], [6.554, 9.966, 20.928], [2.564, 6.457, 22.533], [2.985, 9.882, 17.094], [6.356, 10.102, 15.447], [9.408, 4.833, 17.751], [10.4, 1.204, 21.433], [9.482, 1.441, 17.343], [7.805, 9.958, 22.517], [0.056, 10.348, 11.94], [1.309, 9.958, 20.952], [5.05, 5.472, 13.11], [2.564, 7.141, 13.797], [2.564, 2.955, 22.532], [7.928, 4.561, 19.164], [10.397, 4.704, 21.435], [0.273, 8.189, 19.312], [7.805, 6.457, 22.52], [2.564, 9.957, 22.533], [9.282, 9.955, 21.136], [5.694, 8.141, 19.24], [2.641, 1.087, 18.954], [6.557, 2.956, 20.93], [1.609, 2.899, 18.818], [5.684, 2.928, 17.093], [5.672, 9.965, 17.457], [7.805, 2.954, 22.519], [3.712, 8.207, 22.949], [5.144, 4.709, 21.413], [4.021, 4.775, 17.421], [6.665, 6.272, 18.862], [1.31, 2.951, 20.95], [4.028, 2.958, 21.134], [1.483, 6.565, 18.754], [4.152, 1.115, 17.458], [6.343, 3.428, 14.532], [5.143, 8.211, 21.411], [5.145, 1.209, 21.413], [3.093, 2.885, 17.301], [1.268, 8.208, 22.91], [8.951, 4.704, 22.95], [5.095, 8.393, 15.522], [10.398, 8.207, 21.435], [7.513, 7.036, 14.048], [0.13, 1.282, 19.206], [10.488, 10.11, 17.366], [1.269, 1.208, 22.91], [8.955, 1.203, 22.951], [2.576, 4.796, 18.891], [9.282, 6.456, 21.14], [3.711, 4.708, 22.948], [2.812, 8.188, 18.956], [6.679, 10.242, 19.043], [1.961, 3.89, 9.73], [9.539, 8.034, 12.531], [3.411, 6.073, 12.088], [10.009, 0.676, 15.258], [5.576, 7.218, 13.908], [2.972, 9.427, 14.534], [10.09, 1.245, 13.396], [1.678, 1.021, 11.588], [0.332, 2.533, 10.891], [8.475, 7.188, 15.786], [4.711, 0.71, 15.438], [5.319, 6.414, 17.43], [8.149, 3.513, 16.698], [0.274, 6.174, 17.091], [8.512, 9.106, 15.943], [3.773, 3.164, 13.67]]}, "structure_after_r2SCAN": {"cell_angstrom": [10.5, 10.5, 28.0], "elements": "Si Si Si O O Si O Si O O O O O Si O Si O Si O O O Si O O Si O O O O O Si Si Si O Si Si O Si O O O O Si O Si O O O O O Si Si O O O Si Si O O O Si O O Si O O O O O O O O Hf O O O Hf O O O O O O O O O O O Hf Hf O O O O Hf O Hf Hf Hf Hf Hf O O O O Hf O Hf O Hf Hf O O O O Hf O O Hf O Hf Hf Hf O O Hf Hf O Hf Hf O O O O Hf O O O O O O O O O Mg La O Mg O Mg La Mg Mg O Mg O O O O O O", "tags": "10000010011110101010001000001111110011000001101000111111111011110110100012221221221222211111122111212121121212221121112221122111221221211122122111111111111111111", "positions_angstrom": [[4.752, 10.214, 11.985], [4.351, 6.326, 8.63], [2.448, 8.462, 7.782], [2.838, 4.144, 5.942], [7.627, 9.33, 5.084], [5.653, 1.527, 7.531], [5.156, 0.77, 8.817], [7.677, 0.293, 5.778], [6.146, 0.677, 6.212], [1.78, 4.597, 14.597], [9.757, 8.572, 9.887], [3.748, 6.076, 10.115], [7.666, 10.676, 13.701], [7.079, 5.138, 5.884], [2.325, 4.468, 12.013], [1.261, 4.443, 6.191], [3.039, 6.653, 16.875], [0.442, 7.311, 6.132], [4.3, 9.621, 10.543], [1.574, 8.473, 6.398], [0.241, 3.421, 5.39], [9.214, 2.897, 5.707], [10.051, 6.442, 14.467], [8.537, 1.519, 5.048], [8.112, 7.9, 5.714], [5.745, 7.101, 8.472], [7.882, 7.853, 7.335], [10.353, 6.924, 7.583], [10.527, 6.05, 10.044], [7.679, 1.357, 15.979], [9.608, 9.277, 11.352], [9.398, 2.457, 10.643], [9.053, 5.478, 10.533], [1.548, 8.188, 9.108], [7.291, 6.694, 8.324], [4.309, 4.074, 6.62], [8.592, 1.896, 12.015], [10.3, 9.662, 15.827], [3.362, 9.729, 8.13], [4.557, 2.524, 6.932], [8.149, 4.062, 5.322], [8.451, 0.153, 7.196], [8.473, 1.536, 8.065], [5.23, 9.066, 13.028], [3.797, 0.147, 9.382], [7.405, 5.312, 7.476], [8.105, 9.896, 11.262], [3.285, 7.091, 7.696], [7.002, 2.208, 8.134], [9.685, 7.836, 5.28], [7.51, 0.588, 12.169], [9.042, 6.808, 13.225], [7.979, 6.418, 9.753], [4.631, 4.933, 15.468], [8.828, 3.917, 10.21], [2.288, 3.592, 13.403], [7.116, 2.871, 15.858], [9.038, 1.33, 9.542], [1.413, 2.233, 13.288], [4.376, 4.826, 8.055], [5.073, 4.26, 14.088], [5.954, 0.837, 11.79], [8.896, 5.619, 12.133], [0.127, 7.433, 9.122], [0.984, 4.418, 7.811], [2.794, 1.296, 9.888], [3.364, 0.303, 12.601], [9.368, 2.627, 7.304], [0.945, 8.675, 15.28], [7.318, 6.586, 5.15], [1.026, 5.926, 5.554], [5.529, 4.662, 5.694], [1.809, 9.912, 18.769], [4.369, 6.517, 21.087], [6.856, 1.27, 22.846], [4.369, 10.016, 21.088], [7.044, 2.977, 18.861], [6.898, 6.517, 20.889], [1.651, 6.513, 20.91], [5.659, 4.663, 19.158], [6.855, 4.768, 22.843], [4.057, 1.263, 22.906], [5.652, 1.414, 19.202], [9.296, 8.265, 22.909], [1.611, 4.763, 22.866], [6.856, 8.273, 22.839], [9.626, 3.01, 21.094], [0.4, 3.116, 17.32], [4.684, 8.3, 17.53], [1.588, 6.472, 15.144], [8.414, 6.521, 17.474], [0.414, 4.849, 19.282], [8.264, 1.381, 18.609], [6.898, 10.024, 20.885], [2.908, 6.514, 22.489], [3.259, 9.957, 17.071], [6.578, 10.164, 15.332], [9.695, 4.876, 17.687], [10.743, 1.262, 21.389], [9.775, 1.479, 17.309], [8.149, 10.015, 22.474], [0.154, 10.398, 11.91], [1.653, 10.015, 20.908], [5.203, 5.505, 13.045], [2.855, 7.224, 13.794], [2.908, 3.012, 22.489], [8.232, 4.597, 19.096], [10.74, 4.762, 21.392], [0.581, 8.242, 19.274], [8.149, 6.514, 22.476], [2.908, 10.014, 22.49], [9.625, 10.013, 21.092], [6.023, 8.208, 19.185], [2.956, 1.15, 18.932], [6.9, 3.013, 20.886], [1.908, 2.958, 18.771], [5.958, 3.001, 17.056], [5.97, 10.039, 17.388], [8.148, 3.011, 22.475], [4.056, 8.264, 22.906], [5.487, 4.766, 21.37], [4.295, 4.848, 17.379], [6.964, 6.328, 18.816], [1.653, 3.008, 20.907], [4.371, 3.015, 21.09], [1.773, 6.621, 18.698], [4.446, 1.181, 17.432], [6.508, 3.449, 14.469], [5.486, 8.268, 21.368], [5.488, 1.266, 21.369], [3.378, 2.945, 17.274], [1.612, 8.265, 22.866], [9.295, 4.761, 22.907], [5.311, 8.443, 15.514], [10.742, 8.264, 21.391], [7.657, 7.108, 14.027], [0.454, 1.328, 19.163], [10.739, 10.125, 17.369], [1.612, 1.266, 22.866], [9.298, 1.261, 22.908], [2.874, 4.858, 18.857], [9.626, 6.514, 21.097], [4.055, 4.766, 22.904], [3.118, 8.247, 18.924], [6.995, 10.291, 18.98], [2.099, 3.912, 9.669], [9.638, 8.093, 12.463], [3.505, 6.063, 12.085], [10.288, 0.707, 15.265], [5.7, 7.273, 13.872], [3.197, 9.55, 14.536], [10.176, 1.289, 13.387], [1.773, 1.082, 11.575], [0.472, 2.558, 10.823], [8.651, 7.247, 15.739], [4.954, 0.778, 15.391], [5.605, 6.468, 17.394], [8.412, 3.616, 16.561], [0.55, 6.223, 17.04], [8.75, 9.162, 15.908], [3.894, 3.226, 13.649]]}, "run_times": ["melt and quench of 2 cells with the learned potential PET-MAD, 64 runs (161 atoms): 1,964 to 5,217 s each on 4 vCPUs (AMD EPYC, Intel Xeon).", "r²SCAN relaxation, 127 runs (161 atoms): 102 to 968 s each on 16 vCPUs (AMD EPYC, Intel Xeon).", "HSE06 single point, 4 runs (161 atoms): 380 to 702 s each on 16 vCPUs (AMD EPYC, Intel Xeon)."]}